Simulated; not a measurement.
{"formula": "Ti4MoPd", "space_group": "P4/mmm", "property": "Bader charges", "method": {"name": "r²SCAN, with Bader's analysis of the density", "program": "our DFT code", "known_error": "In our tests on over 100 crystals, our DFT code's and VASP's mean charges of an element differed by 0.01 e in the median, and by about 0.3 e at most, in perchlorates, where our DFT code's match a calculation with all the electrons."}, "notes": ["Sites are numbered by element in the order of the structure's list, and are given only where an element's atoms differ by 0.05 e or more.", "A Bader charge is not an oxidation state: in a salt it's usually smaller, and in an alloy it also counts how the atoms share the space.", "Our own script averages the atoms' charges, and gives any maximum of the density on a bond between two like atoms of a non-metal or metalloid to those atoms.", "Electrons between the atoms, as in an electride, count as an atom's unless the density has a maximum there."], "values": {"mean_charges_e": {"Ti": 0.75, "Mo": -1.39, "Pd": -1.61}, "charges_of_unlike_sites_e": {"Ti1": 0.72, "Ti2": 0.79}, "mean_basin_volumes_Å3": {"Ti": 12.9, "Mo": 22.0, "Pd": 22.4}}, "structure": {"cell": {"a": 3.169, "c": 9.567}, "sites": [["Ti", "2g", 0, 0, 0.3355], ["Ti", "2h", 0.5, 0.5, 0.1567], ["Mo", "1a", 0, 0, 0], ["Pd", "1d", 0.5, 0.5, 0.5]], "relaxed_in": "r²SCAN", "starting_structure": "a calculated one from the Alexandria database"}, "ground_state": {"method": "r²SCAN", "program": "our DFT code", "energy_above_hull_meV_per_atom": 60, "magnetic_order": "none"}, "run_times": {"this_property": ["Our DFT code, r²SCAN single point with Bader charges (6 atoms, 968 k-points): 15 s on 4 vCPUs (AMD EPYC)."]}}